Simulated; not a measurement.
{"molecule": "GeCl2(NMe2)", "what": "The cross section and rate for the ionisation of dichloro(dimethylamido)germanium by electrons, with its polarisability, in the gas", "formula": "C2H6Cl2GeN", "ligands": {"NMe2": "dimethylamido"}, "about": "Each species is calculated as one molecule in vacuum, in its lowest form found. Molecules are chosen to fill series, and some have never been made.", "series": ["The ions of MCl2(NMe2), in the gas", "The ions of Ge(NMe2)X2, in the gas", "The ions of GeCl2X, in the gas", "The ions of GeClₙ(NMe2), in the gas", "The ions of GeCl₃₋ₙ(NMe2)ₙ, in the gas", "The ions of GeCl2(NMe2)ₙ, in the gas"], "method": {"structure": "The lowest form found of the neutral, a doublet, from starts that the learned potential OrbMol-v2 proposed. It was relaxed in ωB97X-D3(BJ), in PySCF.", "cross_section": "The binary-encounter-Bethe (BEB) model of Kim and Rudd (Phys. Rev. A 50, 3954), a formula with no fitted constant, on the binding and kinetic energies of Hartree–Fock orbitals from PySCF 2.15.1. Those are in def2-TZVP. The level with the largest share (84%) of the orbital that ωB97X-D3(BJ)'s ion lacks is moved to ωB97M-V's vertical ionisation energy, as is any that lies above that, and the others keep Hartree–Fock's energies, which are often too deep. The rates depend strongly on those levels, so they're rougher than the peak. It's the total over all the ions that a collision gives, but leaves out excitation followed by autoionisation. Orbitals of like energies are listed together. Atoms beyond Ne have that basis uncontracted, and SBKJC core potentials, after Huo and Kim (Chem. Phys. Lett. 319, 576). Ionisation from those cores is left out.", "on_G₀W₀'s_levels": "The same sum, on ωB97X-D3(BJ)'s orbitals in that basis, with their binding energies from PySCF's G₀W₀ (density-fitted, by analytic continuation), and with no level moved. Each estimates a band of the photoelectron spectrum, without spin–orbit coupling, though beyond about 20 eV a real band often breaks up into satellites. Levels that DFT puts deeper than 40 eV only keep DFT's energies, and are marked so. A level's make-up is Löwdin's, in the free atoms' orbitals. Each spin has levels of its own, which only roughly stand for the ion's multiplets.", "dipole_and_polarisability": "ωB97M-V without its VV10 term, in PySCF, with all electrons in x2c-TZVPPall and diffuse functions. The polarisability is the electronic part alone, from the dipole in small static fields."}, "checks_against_measurements": ["On 13 measured peak cross sections of main-group molecules (etchants, CO2 and halides of Si, Ga, Ge and Sn), BEB on Hartree–Fock's levels is off by a mean of 1.54 Å² (20.6%), and it misses the limits that were set beforehand (20% in values, 50% in their differences, and 85% of those with the right sign). Its mean signed error is -9.8%, and its largest is 3.71 Å². Its differences between related molecules are 38% off, and 10 of the 11 that are clearly not zero have the right sign. On those 13, BEB on G₀W₀'s levels is off by 22.7%, and misses the limits too. On 7 more (alcohols, oxides of nitrogen and C2H2), which are too few to judge, the two are off by 12.5% and 20.6%, or 16.1% and 19.5% with a rough value for SiMe4.", "The rates, and the cross sections away from the peak, aren't checked.", "On 240 measured photoelectron bands up to 20 eV, of 50 small closed-shell molecules with no metal (matched in order), G₀W₀ is off by a mean of 0.24 eV (1.6%) and at most 1.0 eV, which passes the limit of 3% that was set beforehand. On 58 measured first bands of closed shells, many with heavy atoms, G₀W₀ is off by a mean of 0.15 eV (1.3%) and at most 0.5 eV, which passes the limit of 3% that was set beforehand. Radicals' aren't checked.", "On 16 measured polarisabilities (of hydrides, halides, three metallocenes and OsO4), ωB97M-V is off by a mean of 0.31 Å³ (3.6%), which passes the limit of 6% that was set beforehand, as do its trends. It had no case like this one, so this counts as unchecked."], "doubts": ["Some of these results are doubtful; see the notes after them."], "vertical_ionisation_energy_eV": {"ωB97M-V": 8.29, "PBE0-D3(BJ)": 8.18, "r²SCAN-D4": 8.11, "B2GP-PLYP-D3(BJ)": 8.38, "CCSD(T)": 8.23}, "Hartree–Fock_orbitals_[binding_eV,kinetic_eV,electrons]": [[9.5, 28.1, 1, "moved to the ionisation energy"], [9.9, 35.5, 1], [11.4, 36.2, 1], [12.3, 24.0, 3], [12.6, 23.5, 1], [12.7, 25.9, 2], [13.1, 21.2, 1], [13.6, 21.6, 2], [13.6, 29.6, 1], [14.0, 31.5, 1], [14.4, 22.9, 1], [14.7, 33.5, 2], [15.3, 27.7, 2], [16.5, 22.0, 1], [17.1, 22.7, 1], [17.1, 33.8, 2], [17.3, 25.7, 1], [17.8, 27.5, 1], [19.0, 25.8, 1], [19.7, 24.9, 1], [23.7, 36.3, 2], [26.5, 37.2, 2], [29.1, 14.7, 2], [29.7, 14.0, 2], [32.9, 44.8, 1], [33.6, 46.9, 1], [306.6, 435.9, 4], [424.1, 601.9, 2]], "BEB_cross_section_Å²": {"10 eV": 0.202, "12 eV": 0.577, "15 eV": 2.15, "20 eV": 5.87, "30 eV": 11.3, "50 eV": 15.7, "70 eV": 16.5, "100 eV": 16.0, "200 eV": 12.5, "500 eV": 7.21, "1000 eV": 4.34}, "its_peak": {"eV": 72, "Å²": 16.5}, "BEB_rate_coefficient_for_Maxwellian_electrons_m³_per_s": {"kT = 2 eV": {"value": 4.1e-16, "with_the_methods'_highest_and_lowest_ionisation_energies": [4e-16, 4.3e-16]}, "kT = 3 eV": {"value": 3.2e-15, "with_the_methods'_highest_and_lowest_ionisation_energies": [3.2e-15, 3.3e-15]}, "kT = 5 eV": {"value": 2.1e-14, "with_the_methods'_highest_and_lowest_ionisation_energies": [2.1e-14, 2.1e-14]}, "kT = 10 eV": {"value": 1.1e-13, "with_the_methods'_highest_and_lowest_ionisation_energies": [1.1e-13, 1.1e-13]}}, "on_G₀W₀'s_levels": {"G₀W₀_levels_[binding_eV,kinetic_eV,electrons,make-up]": [[8.5, 30.2, 1, "27% N 2p, 24% Cl 3p"], [9.3, 36.1, 1, "53% N 2p"], [10.2, 36.3, 1, "45% N 2p, 21% Cl 3p"], [11.5, 24.3, 3, "98% Cl 3p"], [11.8, 24.5, 2, "93% Cl 3p"], [11.8, 26.3, 1, "85% Cl 3p"], [12.3, 20.7, 1, "83% Cl 3p"], [12.5, 20.3, 1, "74% Cl 3p"], [12.8, 31.1, 1, "27% Cl 3p, 21% N 2p"], [13.0, 22.9, 1, "76% Cl 3p"], [13.1, 32.1, 1, "24% C 2p, 22% N 2p"], [13.4, 23.4, 1, "74% Cl 3p"], [13.9, 33.5, 2, "50% C 2p, 29% H 1s"], [14.5, 28.3, 2, "59% C 2p, 37% H 1s"], [15.7, 22.9, 2, "30% C 2p, 26% Cl 3p"], [15.9, 34.9, 2, "44% C 2p, 29% N 2p"], [16.2, 26.7, 2, "50% C 2p, 24% H 1s"], [17.6, 26.5, 1, "23% C 2p, 22% N 2p"], [17.9, 25.9, 1, "21% Ge 4s"], [21.1, 36.4, 2, "27% H 1s, 23% C 2s"], [23.6, 38.4, 2, "47% C 2s, 30% H 1s"], [24.6, 14.9, 2, "87% Cl 3s"], [25.1, 14.2, 2, "79% Cl 3s"], [28.4, 46.4, 2, "45% N 2s, 23% C 2s"], [280.6, 435.5, 4, "99% C 1s", "DFT's"], [393.0, 601.4, 2, "100% N 1s", "DFT's"]], "BEB_cross_section_Å²": {"10 eV": 0.2, "12 eV": 0.773, "15 eV": 2.99, "20 eV": 7.34, "30 eV": 13.4, "50 eV": 18.0, "70 eV": 18.7, "100 eV": 17.9, "200 eV": 13.8, "500 eV": 7.92, "1000 eV": 4.75}, "its_peak": {"eV": 68, "Å²": 18.7}, "BEB_rate_coefficient_for_Maxwellian_electrons_m³_per_s": {"kT = 2 eV": 5.2e-16, "kT = 3 eV": 4.1e-15, "kT = 5 eV": 2.6e-14, "kT = 10 eV": 1.3e-13}, "agreement": "Its first level, at 8.51 eV, is 3% above ωB97M-V's vertical ionisation energy. Its peak is 13% above that on Hartree–Fock's levels, and its rate at kT = 3 eV is 28% above theirs."}, "in_ωB97M-V": {"dipole_moment_D": 3.69, "mean_polarisability_Å³": 15.3}, "atoms_in_ωB97X-D3(BJ)_Å": "Ge 0.000 0.000 0.000; Cl 2.149 -0.158 0.238; Cl -0.382 0.647 -2.034; C -0.197 -2.589 1.170; N -0.630 -1.719 0.089; C -1.964 -2.020 -0.404; H -0.153 -3.620 0.803; H 0.801 -2.307 1.508; H -0.885 -2.561 2.025; H -1.971 -3.035 -0.816; H -2.240 -1.330 -1.201; H -2.720 -1.971 0.390", "notes_on_the_results": {"doubts": ["In ωB97M-V, GeCl2(NMe2)⁺ at the neutral's structure is a mixture of spins (⟨S²⟩ is 0.31, against 0.00 for a pure singlet), and no energy is corrected for that."]}, "run_times": ["ωB97X-D3(BJ) relaxations of a neutral species, with its vibrations, and its single points in four functionals and with spin–orbit coupling, and its ions at that structure, its Hartree–Fock orbitals and its dipole in small fields, in PySCF (12 atoms): 1,080 s on 8 vCPUs (Intel Xeon).", "ωB97X-D3(BJ) single points of a neutral and its cation, with the neutral's Hartree–Fock orbitals and G0W0 levels, in PySCF (12 atoms): 385 s on 4 vCPUs (Intel Xeon)."]}